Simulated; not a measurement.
{"formula": "AgMgRhF6", "space_group": "P-31c", "property": "large polarons", "method": {"name": "r²SCAN, by Fröhlich's model and Feynman's solution of it, from the band masses, the Born charges and the vibrations at Γ", "program": "dft", "known_error": "In our tests on six simple semiconductors and halides, the electrons' coupling lay within 20% of the value that follows from measurements in five (listed by Devreese, arXiv:cond-mat/0004497) and was half of it in CuCl (whose measured phonon we took from memory), and holes, edges of d or f bands and compounds of Pb, Bi or Po weren't tested."}, "notes": ["Masses are in electron masses, at the polar phonons' energy from each band edge, and α is the Fröhlich coupling. The model leaves out short-range forces, which can trap a carrier whatever its α.", "Here k is in the reciprocal vectors of the cell that is given.", "The remaining notes are on the crystal's structure and ground state.", "r²SCAN puts Cu's and Ag's filled d levels too high, so such a compound's gap is typically 1 to 2 eV too narrow, and can close."], "structure": {"cell": {"a": 5.255, "c": 10.422}, "sites": [["Ag", "2b", 0, 0, 0], ["Mg", "2c", "1/3", "2/3", 0.25], ["Rh", "2d", "2/3", "1/3", 0.25], ["F", "12i", 0.0013, 0.3598, 0.648]], "relaxed_in": "r²SCAN", "starting_structure": "a calculated one from the Alexandria database"}, "values": {"electron_frohlich_coupling": 8.02, "electron_polaron_binding_meV": null, "electron_polaron_mass_m_e": null, "hole_frohlich_coupling": 7.6, "hole_polaron_binding_meV": null, "hole_polaron_mass_m_e": null, "mean_longitudinal_polar_phonon_meV": 38}, "ground_state": {"method": "r²SCAN", "program": "dft", "energy_above_hull_meV_per_atom": 30, "magnetic_order": "none"}, "notes_on_the_results": {"notes": ["ε∞ is 2.82 and ε₀ is 5.48, and 1/ε∞ − 1/ε₀, as a mean over directions, is 0.172. The longitudinal polar modes that screen most lie between 13 and 71 meV. One mean stands for them only roughly.", "Electrons, at a point near k = (0.46, −0.21, 0.33): the conductivity mass is 6.3, and α uses ⟨√m⟩² = 5.3. Summed over the polar modes, α is 8.02, and with a mean phonon of 38 meV the length √(ħ/2mω) is 4.4 Å. The polaron is bound by 372 meV, and its mass is 280. With the band's anisotropy, the coupling adds to the polaron's mass, to first order, as α = 9.52 would in a round band. By direction and band, the masses run from about 2.9 to 18 or more, so one mass stands for them only roughly. The polaron's binding and mass count as no value, since so strongly coupled a carrier may well trap itself and hop, which a large polaron's model doesn't describe.", "Holes, at Γ: the conductivity mass is 4.3, and α uses ⟨√m⟩² = 4.7, over 2 bands. Summed over the polar modes, α is 7.60, and with a mean phonon of 38 meV the length √(ħ/2mω) is 4.6 Å. The polaron is bound by 344 meV, and its mass is 110. The bands' mixing, which is left out, would make the polaron heavier. By direction and band, the masses run from about 1.7 to 24 or more, so one mass stands for them only roughly. The polaron's binding and mass count as no value, since so strongly coupled a carrier may well trap itself and hop, which a large polaron's model doesn't describe. Another valley at M, 0.08 eV further from the gap, is left out.", "Each band within 0.12 eV of an edge is calculated out to 0.4 Å⁻¹ from it, and interpolated smoothly between the calculated directions. The conductivity mass is from the carriers' mean squared speed in those bands, by Boltzmann's weights. Their kT is set to two fifths of the phonons' energy, so that a parabolic band's current would be carried at that energy.", "For the coupling and the range of masses, a band is taken as a parabola in each direction, which understates α and the polaron's mass where it flattens further out. Where it doesn't reach the phonons' energy, the parabola is fitted where it comes nearest to that, and is rough. In the coupling, a split-off band counts by its Boltzmann factor at 300 K, or is left out if it's over 0.04 eV away and flat in some direction. A polaron's mass is the conductivity mass times the factor that Feynman's whole solution gives for the ellipsoid that best fits its band."]}, "run_times": {"this_property": ["r²SCAN DFPT Γ-point phonons, permittivity and Born charges with their ground state (18 atoms, 75 k-points, further k-points of its own for the field's response): 36 s on 16 vCPUs (AMD EPYC).", "r²SCAN single point with band energies, 2 runs (18 atoms, 48 k-points): 9 s (bands at 56 k-points) and 30 s (bands at 393 k-points) on 16 vCPUs (AMD EPYC).", "r²SCAN single point with band energies, 4 runs (18 atoms, 48 k-points): from 9 s (bands at 1 k-point) to 10 s (bands at 6 k-points) on 4 vCPUs (AMD EPYC), summing to 38 s.", "Together these used 23 vCPU-minutes."]}}